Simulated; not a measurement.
{"formula": "SrMnO3", "space_group": "P6_3/mmc", "property": "surface energy and band edges", "of": {"face": "(1 0 -1 0)", "termination": "half a plane of Sr2O2, with 2 O at 0.85 Å beneath it as cut"}, "method": {"name": "r²SCAN+U (U = 1.7 eV on Mn) on a slab, with HSE06 for the band edges that are marked so", "program": "dft", "known_error": "Magnets with a gap are untested, and on ten faces of other crystals ionisation energies were on average 0.8 eV too low in r²SCAN and 0.4 eV off in HSE06, and up to 1.7 and 1.1 too low. No slab in those tests had a U."}, "notes": ["Those differ slightly, which adds to the error of any difference between the runs, and can by itself fail a check.", "The slab was started in the crystal's magnetic order, and no other was tried at the face.", "The band edges are the crystal's own, and leave out the face's states in the gap.", "The moments are sizes, for each element's outermost atoms, however deep those lie. Each is within a sphere whose radius is about 0.4 of its atom's shortest bond, so a change in that bond at the face changes the value by that alone.", "The cut leaves half of one plane on each side, and a face that ends in a whole plane can have very different values.", "The cut breaks 32.4 Sr–O (2.72 to 2.84 Å) and 4.0 Mn–O (1.88 Å) bonds per nm², for the two new faces together.", "With a U, the d or f electrons at a face may have several states, and no other was sought.", "The slab is bare and stoichiometric. A learned potential (PET-OMat) chose its cut and starting positions, from which r²SCAN+U relaxed it, with its middle held. A reconstruction may have been missed.", "The remaining notes are on the crystal's structure and ground state.", "In our tests on oxides, the gap in r²SCAN with a U missed measured ones by 0.5 eV on average, and was about as often too wide as too narrow.", "r²SCAN+U can choose the wrong magnetic order, or give one to a crystal that really has none."], "caution": "Some of these results are doubtful; see the notes after them.", "structure": {"cell": {"a": 5.448, "c": 9.077}, "sites": [["Sr", "2a", 0, 0, 0], ["Sr", "2c", "1/3", "2/3", 0.25], ["Mn", "4f", "1/3", "2/3", 0.6131], ["O", "6g", 0.5, 0, 0], ["O", "6h", 0.8189, 0.6378, 0.25]], "relaxed_in": "r²SCAN+U (U = 1.7 eV on Mn)", "starting_structure": "a measured one from the Crystallography Open Database", "slab": {"atoms": 100, "thickness_A": 23.6, "surface_cell": {"a": 5.45, "b": 9.08, "gamma": 90.0}}}, "values": {"surface_energy_J_per_m2": 1.07, "ionisation_energy_eV": 4.89, "electron_affinity_eV": 2.55, "ionisation_energy_hse06_eV": 5.66, "electron_affinity_hse06_eV": 2.15, "gap_at_face_eV": 2.02, "empty_surface_states_below_conduction_bottom_eV": 0.31, "tensile_surface_stress_averaged_over_directions_N_per_m": 0.1, "outer_atoms_move_out_from_slab_middle_A": {"O": -0.21, "Sr": -0.3}, "moment_within_spheres_of_topmost_atoms_μB": {"Mn": 2.42}, "their_moment_within_spheres_in_the_crystal_μB": {"Mn": 2.51}}, "ground_state": {"method": "r²SCAN+U", "program": "dft", "energy_above_hull_meV_per_atom": 0, "magnetic_order": "antiferromagnetic"}, "notes_on_the_results": {"notes": ["Relaxed in a learned potential, the crystal itself gains a little by distorting, which may have lowered this surface energy by up to 0.11 J/m²."]}, "run_times": {"this_property": ["The learned potential PET-OMat, first guess at the structure, which DFT may not use (20 atoms): 8 s on 4 vCPUs (AMD EPYC).", "The learned potential PET-OMat, screening and relaxations of candidate slabs, 4 runs: from 87 s (at most 96 atoms, 1 face) to 10 min (at most 200 atoms, 8 faces) on 16 vCPUs (AMD EPYC), summing to 18 min.", "r²SCAN+U relaxation in a fixed cell (60 atoms, 6 k-points, spin-polarised, cell with vacuum, 6 steps): 2.9 min on 4 vCPUs (Intel Xeon 6975P-C).", "r²SCAN+U relaxation in a fixed cell, 5 runs (6 k-points, spin-polarised, cell with vacuum): from 65 s (60 atoms, 7 steps) to 4.8 min (120 atoms, 7 steps) on 16 vCPUs (AMD EPYC), summing to 15 min.", "r²SCAN+U single point, 7 runs (spin-polarised, cell with vacuum): from 39 s (60 atoms, 6 k-points) to 3.3 min (120 atoms, 8 k-points) on 16 vCPUs (AMD EPYC), summing to 12 min.", "r²SCAN+U single point, 4 runs (spin-polarised): from 26 s (20 atoms, 64 k-points) to 3.6 min (80 atoms, 8 k-points, cell with vacuum) on 4 vCPUs, summing to 5.8 min.", "r²SCAN+U single point (60 atoms, 8 k-points, spin-polarised, cell with vacuum): 5 s on one H100 GPU.", "r²SCAN+U single point with band energies, 3 runs (spin-polarised, cell with vacuum): from 5.8 min (100 atoms, 8 k-points, bands at 22 k-points) to 11 min (120 atoms, 8 k-points, bands at 22 k-points) on 16 vCPUs (AMD EPYC), summing to 25 min.", "r²SCAN+U single point with band energies (20 atoms, 48 k-points, bands at 1 k-point, spin-polarised): 21 s on 4 vCPUs (AMD EPYC).", "HSE06 single point with band energies (20 atoms, 48 k-points, bands at 2 k-points, spin-polarised): 81 s on 16 vCPUs (AMD EPYC).", "HSE06 single point (60 atoms, 6 k-points, spin-polarised, cell with vacuum): 62 min on 16 vCPUs (AMD EPYC).", "HSE06 single point (80 atoms, 3 k-points, spin-polarised, cell with vacuum): 45 min on 32 vCPUs (AMD EPYC).", "r²SCAN+U single point (100 atoms, 8 k-points, spin-polarised, cell with vacuum): 15 min on 16 vCPUs (AMD EPYC).", "HSE06 single point, unfinished (60 atoms, 6 k-points, spin-polarised, cell with vacuum): 5.0 h on 16 vCPUs (AMD EPYC).", "Together these used 144 vCPU-hours and 5 s of an H100.", "These runs were for 3 cuts of its faces together."]}}